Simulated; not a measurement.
{"formula": "CoNi7Pt4", "space_group": "P-1", "property": "plasma frequency and Fermi velocity", "method": {"name": "r²SCAN", "program": "The DFT code and BoltzTraP2 26.3.1", "known_error": "In our tests on 28 metals, its plasma frequencies missed the measured ones by 13% in the median and were mostly too high, most of all in the magnets Fe and FeSn, at 1.7 and 2.6 times the measured."}, "notes": ["BoltzTraP2 interpolated the bands from 16276 irreducible k-points. The sums over the Fermi surface are at 300 K, without spin–orbit coupling. The plasma frequency is Drude's, unscreened. All electrons are taken to have one mean free path λ, which isn't calculated. Correlations that make electrons heavier are left out.", "These are the figures of the magnetic order that is given, and can change much with that order.", "The remaining notes are on the crystal's structure and ground state.", "r²SCAN puts the magnetic metals Cr, Fe and Co too low in energy beside many of their compounds, so one that has been made can seem unstable, most of all where that element is among its competing phases.", "r²SCAN can give a metal moments that are too large, or that the real one lacks, and can choose the wrong order."], "values": {"plasma_frequency_eV": 5.2, "rms_fermi_velocity_1e5_m_per_s": 3.82, "resistivity_times_mean_free_path_1e-16_ohm_m2": 8.87, "lowest_plasma_frequency_eV": 5.04, "highest_plasma_frequency_eV": 5.4, "resistivity_times_mean_free_path_along_best_axis_1e-16_ohm_m2": 7.92, "resistivity_times_mean_free_path_along_worst_axis_1e-16_ohm_m2": 9.64, "spin_polarisation_of_current_percent": 40}, "structure": {"cell": {"a": 5.169, "b": 5.779, "c": 5.79, "alpha": 72.86, "beta": 77.87, "gamma": 64.27}, "sites": [["Co", "1a", 0, 0, 0], ["Ni", "1d", 0.5, 0, 0], ["Ni", "2i", 0.0909, 0.1619, 0.323], ["Ni", "2i", 0.2489, 0.5035, 0.003], ["Ni", "2i", 0.3282, 0.6778, 0.3197], ["Pt", "2i", 0.1641, 0.34, 0.6801], ["Pt", "2i", 0.4104, 0.8227, 0.6739]], "relaxed_in": "r²SCAN", "starting_structure": "a calculated one from the Alexandria database"}, "ground_state": {"method": "r²SCAN", "program": "dft", "energy_above_hull_meV_per_atom": 22, "magnetic_order": "ferromagnetic"}, "notes_on_the_results": {"notes": ["The plasma frequency is 5.40 eV at 16° from the normal to the bc plane, 5.17 at 6° from [011] and 5.04 at 17° from [01−1], with a root mean square of 5.20.", "The resistivity times λ is 7.92 × 10⁻¹⁶ Ω m² at 12° from a, 9.23 at 13° from [011] and 9.64 at 8° from [01−1], with a harmonic mean of 8.87.", "The mean plasma frequency is 4.36 eV for the majority spin and 2.85 eV for the minority spin, which add in squares. In these sums the two spins have 0.15 and 0.73 states per eV and atom, with root-mean-square velocities of 7.76 and 2.30 × 10⁵ m/s. With one relaxation time, the current's spin polarisation is 40%, in favour of the majority spin."]}, "run_times": {"this_property": ["r²SCAN single point with band energies, 80 runs (12 atoms, 693 k-points, spin-polarised): from 70 s to 2.2 min (both of those: bands at 339 k-points) on 16 vCPUs (AMD EPYC), summing to 2.0 h.", "BoltzTraP2, band interpolation and Boltzmann transport, 3 runs (12 atoms): from 26 s (22 bands, 282 irreducible k-points) to 51 s (23 bands, 2,130 irreducible k-points) on 4 vCPUs (AMD EPYC), summing to 1.8 min.", "BoltzTraP2, band interpolation and Boltzmann transport, 2 runs (12 atoms): 92 s (23 bands, 5,776 irreducible k-points) and 14 min (22 bands, 16,276 irreducible k-points) on 32 vCPUs (Intel Xeon).", "Together these used 40 vCPU-hours."]}}